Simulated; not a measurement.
{"formula": "Mg2SeS", "space_group": "P3m1", "property": "infrared spectrum", "method": {"name": "r²SCAN, from the harmonic vibrations at Γ and the Born charges", "program": "dft", "known_error": "In our tests of r²SCAN on 200 measured infrared and Raman lines of 41 crystals, half of the frequencies were within 1.6% and nine in ten within 7%, soft ones worst, but no intensity was compared with a measurement."}, "notes": ["By symmetry, the optical modes are 3A1 + 3E, seen in both Raman and infrared spectra.", "Only a few kinds of bond are examined in naming a mode's motion, so it may also stretch others.", "The lines are at their harmonic, transverse frequencies. Stability away from Γ wasn't calculated. Intensities are areas, averaged over directions and for a mole of the formula as it's written. A relative one has the largest as 100. Brackets give the direction of the field that is absorbed. Only the main shares of the kinetic energy are given.", "The remaining notes are on the crystal's structure and ground state.", "The gap in r²SCAN is typically 20 to 30% too narrow, by our tests."], "structure": {"cell": {"a": 4.123, "c": 6.64}, "sites": [["Mg", "1a", 0, 0, 0], ["Mg", "1b", "1/3", "2/3", 0.4769], ["Se", "1a", 0, 0, 0.6111], ["S", "1b", "1/3", "2/3", 0.1073]], "relaxed_in": "r²SCAN", "starting_structure": "a calculated one from the Open Quantum Materials Database"}, "values": {"infrared_active_lines": 6, "strongest_line_cm-1": 315, "its_intensity_km_per_mol": 622, "total_intensity_km_per_mol": 1357, "highest_polar_longitudinal_frequency_cm-1": 396, "lines": [{"frequency_cm-1": 76, "symmetry": "E (⊥ c)", "relative_intensity": 0, "raman_active": true, "kinetic_energy": "Mg 37%, S 35%, Se 28%"}, {"frequency_cm-1": 216, "symmetry": "A1 (∥ c)", "relative_intensity": 4, "raman_active": true, "kinetic_energy": "Se 47%, S 33%, Mg 20%"}, {"frequency_cm-1": 280, "symmetry": "A1 (∥ c)", "relative_intensity": 42, "raman_active": true, "kinetic_energy": "Mg 81%, S 15%", "motion": "stretches Mg–Se"}, {"frequency_cm-1": 288, "symmetry": "E (⊥ c)", "relative_intensity": 41, "raman_active": true, "kinetic_energy": "Mg 77%, Se 22%", "motion": "stretches Mg–Se"}, {"frequency_cm-1": 315, "symmetry": "E (⊥ c)", "relative_intensity": 100, "raman_active": true, "kinetic_energy": "Mg 56%, S 44%", "motion": "stretches Mg–S"}, {"frequency_cm-1": 334, "symmetry": "A1 (∥ c)", "relative_intensity": 31, "raman_active": true, "kinetic_energy": "Mg 68%, S 32%", "motion": "stretches Mg–S"}]}, "ground_state": {"method": "r²SCAN", "program": "dft", "energy_above_hull_meV_per_atom": 21, "magnetic_order": "none"}, "notes_on_the_results": {"notes": ["The Born charges, as means over directions and each element's atoms, are 1.91 for Mg, −1.84 for Se and −1.97 for S."]}, "run_times": {"this_property": ["r²SCAN DFPT Γ-point phonons, permittivity and Born charges with their ground state (4 atoms, 144 k-points, further k-points of its own for the field's response): 18 s on 4 vCPUs (AMD EPYC)."]}}